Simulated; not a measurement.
{"formula": "Ti3GeC2", "space_group": "P6_3/mmc", "property": "relaxed structure and ground state", "method": {"name": "LDA", "program": "dft", "in_general": "The crystal is relaxed with density functional theory in a plane-wave PAW code, using LDA, the local density approximation, with spin. DFT starts from a learned potential's guess (PET-MAD or PET-OMat) where that lies near the starting structure, and from the starting structure too where the guess goes far. A few collinear magnetic orders are tried wherever a moment survives, and the relaxation keeps the starting symmetry unless such an order lowers it. All this is at 0 K, for perfectly ordered crystals, without zero-point energy, spin–orbit coupling, a Hubbard U or long-range dispersion forces.", "caveats": ["Its PAW files were made for PBE, and in tests two programs' LDA formation energies typically differed by 0.01 eV per atom, and by 0.02 in oxides."]}, "structure": {"cell": {"a": 3.041, "c": 17.542}, "sites": [["Ti", "2a", 0, 0, 0], ["Ti", "4f", "1/3", "2/3", 0.1329], ["Ge", "2b", 0, 0, 0.25], ["C", "4f", "1/3", "2/3", 0.5717]], "relaxed_in": "LDA", "starting_structure": "a calculated one from the Materials Project", "before_relaxation": {"space_group": "P6_3/mmc", "cell": {"a": 3.092, "c": 17.814}, "sites": [["Ti", "2a", 0, 0, 0], ["Ti", "4f", "1/3", "2/3", 0.133], ["Ge", "2b", 0, 0, 0.25], ["C", "4f", "1/3", "2/3", 0.572]]}}, "values": {"volume_Å3_per_atom": 11.71, "density_g_per_cm3": 5.68, "formation_energy_eV_per_atom": -0.953, "band_gap_eV": 0.0, "magnetic_order": "none"}, "notes_on_the_results": {"notes": ["Relaxed Ti₃GeC₂: space group P6_3/mmc, 12 atoms in the primitive cell, 11.71 Å³ per atom, 5.68 g/cm³", "Neighbours: Ti1 has 6 C at 2.16 Å and 12 Ti (6 at 2.92 and 6 at 3.04 Å) [TiC₆ octahedron]. Ti2 has 3 C at 2.06 Å, 3 Ge at 2.70 Å and 9 Ti (3 at 2.92 and 6 at 3.04 Å). Ge has 6 Ti at 2.70 Å and 6 Ge at 3.04 Å [anticuboctahedron]. C has 6 Ti (3 at 2.06 and 3 at 2.16 Å) [CTi₆ octahedron, angles 88 to 95°].", "Formation energy: −0.953 eV per atom, from ω-Ti (space group P6/mmm; LDA puts this form 24 meV per atom lower than hcp Ti), Ge (space group Fd-3m) and graphite (space group P6_3/mmc).", "Magnetism: no moments. No lower state came from starting with parallel spins.", "Band gap (LDA): none, so it is a metal. The density of states at the Fermi level, averaged over about 0.1 eV, is 0.32 per eV per atom."]}, "run_times": {"this_calculation": ["LDA single point, 5 runs (12 atoms): from 5 s (288 k-points, light settings) to 8 s (288 k-points, spin-polarised, light settings) on 4 vCPUs, summing to 34 s.", "LDA relaxation (12 atoms, 432 k-points, 5 steps): 9 s on 4 vCPUs (AMD EPYC).", "LDA single point with band energies (12 atoms, 507 k-points, bands at 162 k-points): 12 s on 4 vCPUs (Intel Xeon).", "Together these used 3.7 vCPU-minutes."]}}